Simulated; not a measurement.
{"formula": "HfTiAg2", "space_group": "P4mm", "property": "magnetic moments under pressure", "method": {"name": "r²SCAN, from cells of slightly less and more volume with the shape and atoms relaxed, at 0 K", "program": "dft", "known_error": "In our tests of r²SCAN on three strongly magnetic metals, the net moment's fall with pressure was within 12% of the measured one in two of them, but three times too small in YFe₂, and in 29 crystals whose d ln m/d ln V was 1 or more, another meta-GGA found no magnetic order in half, and typically differed by a factor of two in the rest."}, "notes": ["The values leave out spin–orbit coupling."], "caution": "The crystal's structure or ground state is in some doubt; see the notes after the results.", "values": {"log_moment_slope_with_log_volume": 5.72, "hydrostatic_bulk_modulus_GPa": 120}, "structure": {"cell": {"a": 3.36, "c": 6.436}, "sites": [["Hf", "1a", 0, 0, 0], ["Ti", "1b", 0.5, 0.5, 0.2709], ["Ag", "1a", 0, 0, 0.5018], ["Ag", "1b", 0.5, 0.5, 0.7425]], "relaxed_in": "r²SCAN", "starting_structure": "a calculated one from the Open Quantum Materials Database"}, "ground_state": {"method": "r²SCAN", "program": "dft", "energy_above_hull_meV_per_atom": 17, "magnetic_order": "antiferromagnetic"}, "notes_on_the_results": {"notes": ["With 2% less and more volume (steps of 0.02 in ln V), and the shape and atoms relaxed, in the same magnetic order, the pressure changes by +2.51 and −2.28 GPa, which is a bulk modulus of 120 GPa. Each 1% of volume changes a by 0.33% and c by 0.33%.", "The integral of the spin density's size, which is 0.27 μB per atom, changes by −11.99% when squeezed and by +10.88% when stretched, so d ln m/d ln V is 5.72.", "The remaining notes are on the crystal's structure and ground state.", "Only some starts reach its moments, and DFT often gives such a metal moments that the real one lacks, so this one's may not be real."]}, "run_times": {"this_property": ["r²SCAN relaxation in a fixed cell, 7 runs (8 atoms, 800 k-points, spin-polarised): from 30 s (2 steps) to 1.7 min (1 step) on 16 vCPUs, summing to 6.5 min."]}}